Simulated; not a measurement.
{"formula": "BaCa2MnSe4", "space_group": "Cmcm", "property": "magnetic ordering temperature, exchange couplings and magnons", "method": {"name": "r²SCAN linear response, with a classical Monte Carlo", "program": "The DFT code and UppASD 6.0.2"}, "notes": ["These values belong to the calculated collinear order, which may well not be the real one, and another order would have others.", "The spins are turned slightly, with all the electrons free to relax, and the energy is mapped on E = −Σ J e·e over pairs of unit vectors, so a positive J favours parallel spins.", "The model leaves out anisotropy, which can hold a collinear order against a small gain.", "The Curie–Weiss temperature is much rougher than an ordering temperature, and can have the wrong sign where couplings compete.", "A coupling's neighbours are the number of such pairs that an atom of its first site has, on average.", "With the same couplings, quantum spins S would have mean-field and Curie–Weiss temperatures (S + 1)/S times as large as these classical ones.", "An element's sites are numbered as they come in the structure.", "The remaining notes are on the crystal's structure and ground state.", "Without a U, the gap in r²SCAN+rVV10 of a compound with moments on an open d shell can be several times too narrow.", "r²SCAN+rVV10 can choose the wrong magnetic order, or give one to a crystal that really has none."], "structure": {"cell": {"a": 4.242, "b": 14.259, "c": 14.486}, "sites": [["Ba", "4c", 0, 0.1165, 0.25], ["Ca", "8f", 0, 0.3713, 0.0515], ["Mn", "4c", 0, 0.8446, 0.25], ["Se", "4a", 0, 0, 0], ["Se", "4c", 0, 0.4402, 0.25], ["Se", "8f", 0, 0.2643, 0.6176]], "relaxed_in": "r²SCAN+rVV10", "starting_structure": "a calculated one from the Alexandria database"}, "values": {"neel_temperature_K": null, "mean_field_temperature_K": 178, "curie_weiss_temperature_K": -210, "model_keeps_the_order": false, "magnon_bandwidth_meV": null, "mean_spins_with_what_they_induce_μB": {"Mn": 4.93}, "chief_couplings": [{"pair": "Mn–Mn", "distance_Å": 4.24, "neighbours": 2, "spins": "opposed", "J_meV": -23.1}, {"pair": "Mn–Mn", "distance_Å": 7.44, "neighbours": 4, "spins": "half opposed", "J_meV": -0.6}, {"pair": "Mn–Mn", "distance_Å": 8.01, "neighbours": 4, "spins": "half opposed", "J_meV": -1.3}]}, "ground_state": {"method": "r²SCAN+rVV10", "program": "dft", "energy_above_hull_meV_per_atom": 34, "magnetic_order": "antiferromagnetic"}, "notes_on_the_results": {"notes": ["In this calculation it is an insulator. The moment on Se3 (0.11 μB) counts as induced, and not as a spin. Induced moments are by Hirshfeld's partitioning.", "All of one atom's couplings add up to: Mn +46.1 meV. In such a sum each counts as positive where it favours this order. The model fades them out between 7 and 14 Å, and each sum is of the faded ones, though the chief couplings are given whole. In the model, parallel spins lie 50 meV per spin above this order, with the structure held.", "Cooling periodic samples in UppASD finds nothing that counts as another order, but minimising the model's energy in our own scripts finds a coplanar state, such as a spiral, 0.05 meV per spin below this order. That gain is 0.2% of that state's energy. In that state the Mn–Mn pairs at 8.01 Å that are parallel in this order have a mean cosine of −0.04, and the Mn–Mn pairs at 8.01 Å that are opposed in this order have a mean cosine of −0.04.", "In a classical Monte Carlo (UppASD) a sample that wasn't shaped for the lower state orders at 8.1 K, against 178 K in mean field. Since that state isn't the collinear order that was calculated, only the mean-field figure, which is nearly the same for both, is given as a value. In two directions or three the order has next to no stiffness against a slow twist, since its couplings are weak there, or cancel. The Monte Carlo's figure then rests on what little holds the order together, and on the shape of the sample that was simulated, so it isn't given as a value. Whether and where the real crystal orders would also depend on quantum fluctuations and on the anisotropy, which is left out.", "The response is on a k-mesh of 24 points, with a smearing of 0.05 eV.", "For Cr, Mn, Fe and Ni, r²SCAN's couplings are usually too strong (judging by Alaei et al., arXiv:2504.15764). Classical spins order too low, which partly hides that in the temperature."]}, "run_times": {"this_property": ["r²SCAN single point (32 atoms, 18 k-points, spin-polarised, light settings): 21 s on 16 vCPUs (AMD EPYC).", "r²SCAN single point with exchange couplings (32 atoms, 24 k-points, spin-polarised): 14 min on 16 vCPUs (Intel Xeon).", "UppASD, classical Heisenberg Monte Carlo temperature scan with the model's ground state and spin waves (4 spins and 100 couplings per cell, supercells of some thousands of spins): 4.1 min on 2 vCPUs (AMD EPYC).", "Together these used 3.9 vCPU-hours."]}}